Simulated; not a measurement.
{"material": "amorphous Si₇₈Ge₁₂Al₁₀ oxide", "family": "silicate glasses and oxynitrides", "design": {"base": "Si", "second": "Al", "second_percent": 10, "third": "Ge", "third_percent": 12, "fourth": null, "fourth_percent": 0, "nitrogen": 0}, "nominal_atomic_percent": {"Al": 3.39, "Ge": 4.07, "O": 66.1, "Si": 26.44}, "method": "The learned potential PET-MAD-S 1.6 cooled 6 melts of about 100 atoms (starting temperature 4200 to 4500 K) at 92 to 99 K/ps, with its pressure corrected to DFT's, to 45% of their starting temperature, and then to 300 K in a few ps. r²SCAN+rVV10 then relaxed each glass's atoms and volume at 0 K. Springs kept the hot anions from pairing. So fast a quench leaves more disorder than a real glass has, and the composition may really crystallise or unmix. VASP then calculated the cells in r²SCAN+rVV10 at one k-point, without spin. A learned potential proposes how the ions follow a strain or a field, and directions in which it slides are pinned. That can leave one cell's modulus a fifth too high. The moduli are Voigt's averages, an upper bound. Neighbours are counted within 1.32 times the cation's usual distance to its three nearest anions, and their means are over the cations. The mean bond length averages each kind of bond's median. The formation energy is from the elements' crystals and molecules, with no correction. The electrons' responses are plain r²SCAN's. The spectrum is of independent electrons on a finer mesh, with the empty bands raised by HSE06's shift. Tauc's line is fitted where α is 30,000 to 200,000 per cm, and no gap is given where it ends well below the cells' lowest transitions. The index is at 633 nm, from ε∞ in a finite field, with that spectrum's dispersion.", "check_against_measurements": {"summary": "Against measurements on dense films and bulk glasses of oxides and oxynitrides, this method's mean error, and its root-mean-square error in a change, were: density 1% low and 5% (45 cases); Young's modulus 18% low and 21% (29 cases); index 1% high and 3% (34 cases); dielectric constant κ 3% low and 37% (76 cases); Tauc gap 13% low and 23% (31 cases, and 1 with no value). Over amorphous materials of all sorts, they were 1% high and 2% for 50 bond lengths, and 1% high and 13% for 53 coordination numbers. No formation energy or thermal conductivity was compared.", "properties": {"density": {"bar": "met", "least_change_taken_as_resolved": "12%"}, "Young's modulus": {"bar": "missed, with an error in a change of 21% (23% among films), against a bar of 11% and 64% for predicting no change", "least_change_taken_as_resolved": "26%"}, "refractive index": {"bar": "missed, with an error in a change of 4.1% among films, against a bar of 3.5% and 19% for predicting no change", "least_change_taken_as_resolved": "7%"}, "dielectric constant κ": {"bar": "missed, with an error in a change of 37% (45% among films), against a bar of 15% and 90% for predicting no change", "least_change_taken_as_resolved": "57%"}, "Tauc gap": {"bar": "missed, with an error in a change of 23%, against a bar of 9% and 39% for predicting no change", "least_change_taken_as_resolved": "26%"}, "mean bond length": {"bar": "missed, with an error in a change of 2.7% among films, against a bar of 2% and 22% for predicting no change", "least_change_taken_as_resolved": "4%"}, "mean coordination number": {"bar": "missed, with an error in a change of 13% (15% among films), against a bar of 10% and 69% for predicting no change", "least_change_taken_as_resolved": "17%"}}}, "density_g_per_cm3": {"mean": 2.418, "standard_error": 0.049, "cells": 5}, "youngs_modulus_gpa": {"mean": 65.264, "standard_error": 2.677, "cells": 5}, "refractive_index": {"mean": 1.499, "standard_error": 0.016, "cells": 3}, "static_dielectric_constant": {"mean": 4.351, "standard_error": 0.224, "cells": 3}, "tauc_gap_ev": {"mean": 5.455, "standard_error": 0.193, "cells": 3}, "mean_coordination": {"mean": 3.994, "standard_error": 0.011, "cells": 5}, "mean_bond_length_angstrom": {"mean": 1.647, "standard_error": 0.002, "cells": 5}, "formation_energy_ev_per_atom": {"mean": -2.811, "standard_error": 0.005, "cells": 5}, "neighbours": {"Al": {"O": {"number": 4.0, "median_distance_angstrom": 1.747}}, "Ge": {"O": {"number": 3.952, "median_distance_angstrom": 1.743}}, "O": {"Al": {"number": 0.193, "median_distance_angstrom": 1.747}, "Ge": {"number": 0.25, "median_distance_angstrom": 1.743}, "Si": {"number": 1.602, "median_distance_angstrom": 1.62}}, "Si": {"O": {"number": 4.0, "median_distance_angstrom": 1.62}}}, "spectrum": {"note": "Near and below the gap it includes the defect states that so fast a quench leaves.", "photon_energy_ev": [4.5, 5.0, 5.5, 6.0, 6.5, 7.0, 7.5, 8.0, 8.5], "epsilon_2": [0.003, 0.009, 0.035, 0.067, 0.1, 0.136, 0.191, 0.358, 0.43]}, "notes_on_the_results": {"remarks": ["Cell 3 gave no response to a field. Its Born charges missed their sum rule by over 0.1 e an atom, as a stalled run's can, and it is left out.", "Cell 5 gave no relaxation. The relaxation stalled.", "HSE06's highest filled and lowest empty levels at Γ, which may be a defect's, lie 5.07, 4.54, 3.88, 5.79 eV apart in the cells. It puts the six levels on each side of the gap 1.28 eV further apart, on average, than r²SCAN does.", "Tauc's line is fitted to the cells' mean r²SCAN spectrum of independent electrons, raised by that much, where α is 30,000 to 200,000 cm⁻¹. α first reaches 10,000 cm⁻¹ at 5.95 eV and 100,000 cm⁻¹ at 8.45 eV.", "The cells' own indices are 1.467, 1.518, 1.511, and those cells' mean density is 2.456 g/cm³."]}, "run_times": ["melt and quench on the learned potential PET-MAD-S 1.6 (with VASP's single points, to correct its pressure), 6 runs (98 to 103 atoms): 6,969 to 9,089 s each on 4 vCPUs (AMD EPYC).", "r²SCAN+rVV10 relaxation in VASP, 6 runs (98 to 103 atoms): 753 to 32,972 s each on 16 vCPUs (AMD EPYC, Intel Xeon).", "r²SCAN response to a field in VASP, 4 runs (98 to 103 atoms): 988 to 2,017 s each on 16 vCPUs (AMD EPYC, Intel Xeon).", "r²SCAN response to a field in VASP (again, by damped steps, as the Born charges had missed their sum rule), 2 runs (100 to 103 atoms): 1,778 to 2,404 s each on 16 vCPUs (AMD EPYC).", "r²SCAN+rVV10 force constants in VASP, 3 runs (100 to 103 atoms): 1,055 to 1,349 s each on 16 vCPUs (AMD EPYC, Intel Xeon).", "r²SCAN+rVV10 elastic constants in VASP, 5 runs (98 to 103 atoms): 1,259 to 3,485 s each on 16 vCPUs (AMD EPYC, Intel Xeon).", "HSE06 levels in VASP, 4 runs (98 to 103 atoms): 169 to 257 s each on 16 vCPUs (AMD EPYC).", "r²SCAN optical spectrum in VASP, 4 runs (98 to 103 atoms): 501 to 720 s each on 16 vCPUs (AMD EPYC, Intel Xeon).", "r²SCAN response to a field in VASP (again, by damped steps, as the Born charges had missed their sum rule), with no result: 4,020 s on 16 vCPUs (AMD EPYC)."]}